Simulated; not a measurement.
{"formula": "Pb4Zr3TiO12", "space_group": "Pm", "property": "Pockels effect", "method": {"name": "r²SCAN perturbation theory for χ⁽²⁾, the Raman tensors, the Born charges and the vibrations at Γ, in a clamped cell at 0 K and at low optical frequency", "program": "The DFT code, with our own scripts for combining those by Veithen, Gonze and Ghosez's formula", "known_error": "In our tests on ten bulk crystals with gaps over 1.5 eV in r²SCAN, a main entry was typically 16% from the measured one and 0.6 to 1.3 times it, but three or four times off against films of AlN and GaN, and other entries were rougher."}, "notes": ["r is in Voigt's notation, with x along a, y along b and z normal to both. Symmetry gives the entries that aren't listed, and all change sign in the inverted crystal.", "Each largest value is over all polarisations of the light and directions of the field. The field's sense, which isn't given, is the one that makes r positive, and its parts' signs follow that.", "A field E changes the refractive index n by −n³rE/2.", "The electrons' and the ions' parts are given for the six largest entries only.", "Where a cation has a lone pair, as Pb, Bi and Sn can, r²SCAN can greatly overstate the polar distortion, as it did in PbTiO₃ and Sn₂P₂S₆.", "The values leave out spin–orbit coupling.", "The remaining notes are on the crystal's structure and ground state.", "In a wide-gap oxide of Ti, V, Nb, Ta, Mo or W, the gap in r²SCAN is typically 0 to 15% below the measured edge of absorption, by our tests.", "With spin–orbit coupling a gap in r²SCAN is usually too narrow, so it needn't be nearer the real one than the gap without."], "values": {"largest_r_pm_per_V": 18.0, "largest_n3r_pm_per_V": 232, "largest_n3r_over_the_permittivity_along_the_field_pm_per_V": 6.19, "of_the_largest_r": {"light_polarised": "at θ = 22° from z and φ = 180° from x", "field": "at θ = 1° from z and φ = 0° from x", "electrons_part_pm_per_V": 1.04, "ions_part_pm_per_V": 17.0, "clamped_permittivity_along_the_field": 72.2, "vibrations_that_give_most": [{"frequency_cm-1": 37, "part_pm_per_V": 3.68, "kinetic_energy": "93% on Pb"}, {"frequency_cm-1": 81, "part_pm_per_V": 3.52, "kinetic_energy": "54% on Pb and 32% on O"}, {"frequency_cm-1": 257, "part_pm_per_V": 2.73, "kinetic_energy": "64% on O and 29% on Zr"}]}, "of_the_largest_n3r_over_the_permittivity": {"light_polarised": "at θ = 29° from z and φ = 180° from x", "field": "at θ = 45° from z and φ = 180° from x", "refractive_index": 2.335, "r_pm_per_V": 12.8, "electrons_part_pm_per_V": 1.22, "ions_part_pm_per_V": 11.6, "clamped_permittivity_along_the_field": 26.4, "vibrations_that_give_most": [{"frequency_cm-1": 257, "part_pm_per_V": 3.23, "kinetic_energy": "64% on O and 29% on Zr"}, {"frequency_cm-1": 37, "part_pm_per_V": 1.27, "kinetic_energy": "93% on Pb"}]}, "r_pm_per_V": {"r33": 15.3, "r62": -10.8, "r21": -6.76, "r53": -6.55, "r11": -5.2, "r42": 3.06, "r13": 2.12, "r31": 1.07, "r23": -0.54, "r51": -0.04}, "electrons_parts_pm_per_V": {"r33": 0.71, "r62": -0.8, "r21": -0.77, "r53": -0.58, "r11": -0.09, "r42": -0.1}, "ions_parts_pm_per_V": {"r33": 14.6, "r62": -9.99, "r21": -5.98, "r53": -5.98, "r11": -5.11, "r42": 3.16}, "refractive_indices_for_light_polarised": {"at θ = 51° from z and φ = 180° from x": 2.324, "along b": 2.396, "at θ = 39° from z and φ = 0° from x": 2.4}}, "structure": {"cell": {"a": 4.212, "b": 11.591, "c": 5.823, "beta": 91.01}, "sites": [["Pb", "1a", 0, 0, 0], ["Pb", "1b", -0.0028, 0.5, -0.0048], ["Pb", "2c", 0.9923, 0.2619, 0.4875], ["Zr", "1a", 0.5539, 0, 0.4537], ["Zr", "2c", 0.552, 0.2543, 0.9497], ["Ti", "1b", 0.532, 0.5, 0.451], ["O", "1a", 0.0767, 0, 0.4091], ["O", "1b", 0.1089, 0.5, 0.4264], ["O", "2c", 0.0753, 0.2604, 0.916], ["O", "2c", 0.6038, 0.1205, 0.1707], ["O", "2c", 0.6057, 0.3793, 0.6688], ["O", "2c", 0.6053, 0.1352, 0.6739], ["O", "2c", 0.6121, 0.3836, 0.1927]], "relaxed_in": "r²SCAN", "starting_structure": "a calculated one from the Materials Project"}, "ground_state": {"method": "r²SCAN", "program": "dft", "energy_above_hull_meV_per_atom": 31, "magnetic_order": "none"}, "notes_on_the_results": {"notes": ["The electrons' response keeps r²SCAN's own gap, which is about 3.4 eV on its k-mesh, though a mesh can miss the band edges. The cell is clamped, as above its acoustic resonances, so the part that a piezoelectric strain adds is left out.", "The product n³r is largest for about the same light and field as r."]}, "run_times": {"this_property": ["r²SCAN DFPT Raman tensors and χ⁽²⁾ with their ground state (20 atoms, 24 k-points, 48-point k-mesh for the density and further k-points of its own for the field's response): 10 s on one H100 GPU.", "r²SCAN DFPT Γ-point phonons, permittivity and Born charges with their ground state (20 atoms, 40 k-points, further k-points of its own for the field's response): 7 s on one H100 GPU.", "r²SCAN DFPT Γ-point phonons with their ground state (20 atoms, 150 k-points): 8 s on one H100 GPU.", "Together these used 26 s of an H100."]}}